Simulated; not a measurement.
{"formula": "BaPtBi", "space_group": "P-6m2", "property": "Bader charges", "method": {"name": "r²SCAN+rVV10, with Bader's analysis of the density", "program": "our DFT code", "known_error": "In our tests on over 100 crystals, our DFT code's and VASP's mean charges of an element differed by 0.01 e in the median, and by about 0.3 e at most, in perchlorates, where our DFT code's match a calculation with all the electrons."}, "notes": ["A Bader charge is not an oxidation state: in a salt it's usually smaller, and in an alloy it also counts how the atoms share the space.", "Our own script averages the atoms' charges, and gives any maximum of the density on a bond between two like atoms of a non-metal or metalloid to those atoms.", "Electrons between the atoms, as in an electride, count as an atom's unless the density has a maximum there.", "The values leave out spin–orbit coupling."], "caution": "The crystal's structure or ground state is in some doubt; see the notes after the results.", "values": {"mean_charges_e": {"Ba": 1.33, "Pt": -1.09, "Bi": -0.25}, "mean_basin_volumes_Å3": {"Ba": 27.7, "Pt": 31.7, "Bi": 32.9}}, "structure": {"cell": {"a": 4.702, "c": 14.467}, "sites": [["Ba", "1a", 0, 0, 0], ["Ba", "2g", 0, 0, 0.3327], ["Pt", "1d", "1/3", "2/3", 0.5], ["Pt", "2i", "2/3", "1/3", 0.1689], ["Bi", "1f", "2/3", "1/3", 0.5], ["Bi", "2h", "1/3", "2/3", 0.1629]], "relaxed_in": "r²SCAN+rVV10", "starting_structure": "a calculated one from the Alexandria database"}, "ground_state": {"method": "r²SCAN+rVV10", "program": "our DFT code", "energy_above_hull_meV_per_atom": 15, "magnetic_order": "ferromagnetic", "kind_of_order_is_decided_in_this_method": false}, "notes_on_the_results": {"notes": ["The remaining notes are on the crystal's structure and ground state.", "Another structure of this formula, one built by analogy with a form of BaPtSb, in space group P-6m2 too but with its atoms arranged differently, lies 5 meV per atom below the crystal.", "The magnetic order is undecided, since a rougher run with opposed spins, which are slight within the atomic spheres, ended near or below parallel spins and wasn't followed up. DFT often gives a metal weak moments that the real one lacks, so this one's may not be real."]}, "run_times": {"this_property": ["Our DFT code, r²SCAN+rVV10 single point with Bader charges (9 atoms, 484 k-points, spin-polarised): 47 s on 16 vCPUs (AMD EPYC)."]}}